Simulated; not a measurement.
{"formula": "CaPtO3", "space_group": "Cmcm", "property": "the elastic constants, and the bulk, shear and Young's moduli", "method": {"name": "small strains, starting from the crystal as relaxed in PBEsol", "program": "our DFT code", "run_in": "PBEsol", "as_run": ["Our DFT code strained the relaxed crystal, in PBEsol."], "in_general": "The cell is strained slightly along each independent direction, its atoms are relaxed, and the elastic constants are read from the stresses, in the ground state's own method and magnetic order. The moduli are Hill's means for a dense polycrystal at 0 K. They say how a perfect crystal gives at first, and nothing of when it yields or breaks. Our DFT code, VASP or ABINIT gives the forces and stresses, and our own scripts fit the constants to them. Outside our DFT code they also relax the atoms, and they correct VASP's stress for its cutoff."}, "notes": ["Our DFT code strained the relaxed crystal, in PBEsol."], "values": {"bulk_modulus_in_GPa": 165, "shear_modulus_in_GPa": 75, "Young's_modulus_in_GPa": 196}, "structure": {"cell": {"a": 3.14, "b": 9.82, "c": 7.319}, "sites": [["Ca", "4c", 0, 0.2493, 0.25], ["Pt", "4a", 0, 0, 0], ["O", "4c", 0, 0.9159, 0.25], ["O", "8f", 0, 0.3718, 0.5464]], "relaxed_in": "PBEsol", "starting_structure": "a measured one from the Crystallography Open Database"}, "notes_on_the_results": {"notes": ["Elastic constants in GPa (atoms relaxed under strains of about 1%, x along a and y in the plane of a and b): C₁₁ = 362, C₁₂ = 98.3, C₁₃ = 68.9, C₂₂ = 223, C₂₃ = 128, C₃₃ = 324, C₄₄ = 66.7, C₅₅ = 46.1, C₆₆ = 85.5.", "A polycrystal, by Hill's mean: bulk modulus 165 GPa, shear modulus 75.3 GPa, Young's modulus 196 GPa, Poisson's ratio 0.30."]}, "run_times": {"this_calculation": ["Our DFT code, PBEsol relaxation in a fixed cell for the elastic constants, 7 runs (10 atoms, 162 k-points): from 6 s (1 step) to 11 s (4 steps) on 4 vCPUs (AMD EPYC), summing to 62 s."]}}